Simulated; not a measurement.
{"formula": "SrNi2Sn", "space_group": "R-3m", "property": "Bader charges", "method": {"name": "r²SCAN, with Bader's analysis of the density", "program": "our DFT code", "known_error": "In our tests on over 100 crystals, our DFT code's and VASP's mean charges of an element differed by 0.01 e in the median, and by about 0.3 e at most, in perchlorates, where our DFT code's match a calculation with all the electrons."}, "notes": ["A Bader charge is not an oxidation state: in a salt it's usually smaller, and in an alloy it also counts how the atoms share the space.", "Our own script averages the atoms' charges, and gives any maximum of the density on a bond between two like atoms of a non-metal or metalloid to those atoms.", "Electrons between the atoms, as in an electride, count as an atom's unless the density has a maximum there.", "The values leave out spin–orbit coupling."], "values": {"mean_charges_e": {"Sr": 1.37, "Ni": -0.55, "Sn": -0.27}, "mean_basin_volumes_Å3": {"Sr": 20.9, "Ni": 18.9, "Sn": 27.4}}, "structure": {"cell": {"a": 4.349, "c": 15.788}, "sites": [["Sr", "3a", 0, 0, 0], ["Ni", "6c", 0, 0, 0.1867], ["Sn", "3b", 0, 0, 0.5]], "relaxed_in": "r²SCAN", "starting_structure": "a calculated one from the Alexandria database"}, "ground_state": {"method": "r²SCAN", "program": "our DFT code", "energy_above_hull_meV_per_atom": 76, "magnetic_order": "none"}, "run_times": {"this_property": ["Our DFT code, r²SCAN single point with Bader charges (4 atoms, 2,560 k-points): 22 s on 4 vCPUs (AMD EPYC)."]}}